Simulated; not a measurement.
{"formula": "V2AlC", "space_group": "P6_3/mmc", "property": "the optical frequencies, with the atoms that move in each", "method": {"name": "lattice dynamics at Γ, starting from the crystal as relaxed in PBE", "program": "our DFT code", "run_in": "PBE", "as_run": ["Our DFT code calculated the vibrations at Γ by perturbation theory in PBE, for the relaxed crystal."], "in_general": "The harmonic frequencies at the zone centre of the primitive cell are calculated in the ground state's own method and magnetic order, for a metal or an insulator. They leave out the longitudinal shift, anharmonicity and the rest of the zone, so they can't show that a crystal is stable. Against 15 or more crystals' measurements, r²SCAN's and HSE06's highest frequency was typically 2 or 3% off, more if soft. Our DFT code gives the force constants, or VASP the forces on displaced atoms, from which our own scripts take them. The scripts impose the crystal's symmetry and the acoustic sum rule, and find the modes."}, "notes": ["Our DFT code calculated the vibrations at Γ by perturbation theory in PBE, for the relaxed crystal."], "values": {"lowest_optical_vibration_at_Γ_in_cm⁻¹": 108, "highest_vibration_at_Γ_without_the_longitudinal_shift_in_cm⁻¹": 696}, "structure": {"cell": {"a": 2.906, "c": 13.132}, "sites": [["V", "4f", "1/3", "2/3", 0.5852], ["Al", "2c", "1/3", "2/3", 0.25], ["C", "2a", 0, 0, 0]], "relaxed_in": "PBE", "starting_structure": "a calculated one from the Materials Project"}, "notes_on_the_results": {"notes": ["Optical vibrations at Γ in cm⁻¹, each with the element that has the largest share of its kinetic energy: 108 (×2, 90% V), 158 (×2, 89% Al), 162 (90% V), 190 (×2, 81% Al), 257 (×2, 100% V), 257 (×2, 89% V), 260 (66% Al), 346 (81% Al), 357 (100% V), 384 (66% V), 662 (90% C), 662 (90% C), 695 (×2, 90% C), 696 (×2, 90% C).", "Each element's frequency in cm⁻¹, if one of its atoms moved in every primitive cell, all in step, with the other atoms held, as a root mean square over sites and directions: V 269, Al 227 and C 650. That leaves out the forces between an atom and its own copies, the nearest 2.9 Å away, so an atom that moved alone could be far faster. The root mean square of all the frequencies at Γ, with the three acoustic ones as zero, is 393 cm⁻¹."]}, "run_times": {"this_calculation": ["Our DFT code, PBE DFPT Γ-point phonons with their ground state (8 atoms, 1,156 k-points): 1.8 min on 16 vCPUs (Intel Xeon)."]}}